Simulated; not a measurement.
{"formula": "Ru2TiGe", "space_group": "Fm-3m", "property": "cell", "units": {"volume": "Å³ per atom", "a": "Å"}, "notes": ["A calculated cell leaves out zero-point and thermal expansion, unless its method names them.", "The starting structure is a calculated one from the Materials Cloud three-dimensional crystals database, as copied in the data set Massive Atomic Diversity, with 4 atoms in the primitive cell.", "A method without structure_from relaxed the crystal itself. Its time sums all of its runs on this crystal, with any search of magnetic orders. A method with structure_from starts from that ground state, whose runs its time leaves out, and so does one with relaxed_again_from, which then relaxes the crystal by its own method. Runs on elements and free atoms, which many crystals share, are mostly left out too. Machines differ, so like runs' times can differ severalfold. K-points are counted before symmetry."], "calculated": {"learned potentials": [{"method": "MACE-MPA-0 (a learned potential that was trained on PBE), at its own relaxed structure and not DFT's", "program": "UPET 0.3.1; MACE 0.3.16; ASE 3.30", "calculation": "a look by learned potentials", "values": {"volume": 14.0}, "vCPU_hours": 0.39, "longest_run": "The learned potentials MACE-MPA-0, PET-MAD, PET-OMat and PET-OMATPES, relaxation in each (40 atoms): 77 s on 4 vCPUs (Intel Xeon)", "time_is_shared_with": ["PET-MAD", "PET-OMATPES", "PET-OMat"]}, {"method": "PET-MAD (a learned potential that was trained on r²SCAN), at its own relaxed structure and not DFT's", "program": "UPET 0.3.1; MACE 0.3.16; ASE 3.30", "calculation": "a look by learned potentials", "values": {"volume": 13.83}, "vCPU_hours": 0.39, "longest_run": "The learned potentials MACE-MPA-0, PET-MAD, PET-OMat and PET-OMATPES, relaxation in each (40 atoms): 77 s on 4 vCPUs (Intel Xeon)", "time_is_shared_with": ["PET-OMATPES", "PET-OMat", "MACE-MPA-0"]}, {"method": "PET-OMat (a learned potential that was trained on PBE), at its own relaxed structure and not DFT's", "program": "UPET 0.3.1; MACE 0.3.16; ASE 3.30", "calculation": "a look by learned potentials", "values": {"volume": 14.04}, "vCPU_hours": 0.39, "longest_run": "The learned potentials MACE-MPA-0, PET-MAD, PET-OMat and PET-OMATPES, relaxation in each (40 atoms): 77 s on 4 vCPUs (Intel Xeon)", "time_is_shared_with": ["PET-MAD", "PET-OMATPES", "MACE-MPA-0"]}, {"method": "PET-OMATPES (a learned potential that was trained on r²SCAN), at its own relaxed structure and not DFT's", "program": "UPET 0.3.1; MACE 0.3.16; ASE 3.30", "calculation": "a look by learned potentials", "values": {"volume": 13.81}, "vCPU_hours": 0.39, "longest_run": "The learned potentials MACE-MPA-0, PET-MAD, PET-OMat and PET-OMATPES, relaxation in each (40 atoms): 77 s on 4 vCPUs (Intel Xeon)", "time_is_shared_with": ["PET-MAD", "PET-OMat", "MACE-MPA-0"]}], "the local density approximation": [{"method": "LDA", "program": "our DFT code", "values": {"volume": 13.29, "a": 5.969}, "vCPU_hours": 0.039, "longest_run": "Our DFT code, LDA relaxation (4 atoms, 16×16×16 k-mesh, 2 steps): 6 s on 4 vCPUs (AMD EPYC)"}], "GGAs": [{"method": "AM05", "program": "VASP 6.6.1", "values": {"volume": 13.52, "a": 6.003}}, {"method": "BLYP", "program": "our DFT code", "values": {"volume": 14.68, "a": 6.17}, "vCPU_hours": 0.044, "longest_run": "Our DFT code, BLYP relaxation (4 atoms, 15×15×15 k-mesh, 4 steps): 7 s on 4 vCPUs (AMD EPYC)"}, {"method": "PBE", "program": "VASP 6.6.1", "values": {"volume": 14.06, "a": 6.082}}, {"method": "PBE", "program": "our DFT code", "values": {"volume": 14.05, "a": 6.081}, "vCPU_hours": 0.041, "longest_run": "Our DFT code, PBE relaxation (4 atoms, 16×16×16 k-mesh, 4 steps): 8 s on 4 vCPUs (AMD EPYC)"}, {"method": "PBEsol", "program": "our DFT code", "values": {"volume": 13.58, "a": 6.012}, "vCPU_hours": 0.039, "longest_run": "Our DFT code, PBEsol relaxation (4 atoms, 16×16×16 k-mesh, 4 steps): 6 s on 4 vCPUs (AMD EPYC)"}, {"method": "PBEsol", "program": "VASP 6.6.1", "values": {"volume": 13.59, "a": 6.013}}, {"method": "revPBE", "program": "our DFT code", "values": {"volume": 14.23, "a": 6.106}, "vCPU_hours": 0.038, "longest_run": "Our DFT code, revPBE relaxation (4 atoms, 16×16×16 k-mesh, 4 steps): 7 s on 4 vCPUs (AMD EPYC)"}, {"method": "RPBE", "program": "our DFT code", "values": {"volume": 14.3, "a": 6.116}, "vCPU_hours": 0.041, "longest_run": "Our DFT code, RPBE single point with band energies (4 atoms, 9×9×9 k-mesh, bands at 413 k-points): 7 s on 4 vCPUs (AMD EPYC)"}], "GGAs with dispersion forces": [{"method": "BEEF-vdW", "program": "VASP 6.6.1", "values": {"volume": 14.13, "a": 6.092}}, {"method": "optB86b-vdW", "program": "VASP 6.6.1", "values": {"volume": 13.8, "a": 6.044}}, {"method": "optB88-vdW", "program": "VASP 6.6.1", "values": {"volume": 14.03, "a": 6.078}}, {"method": "PBE+D3", "program": "our DFT code", "values": {"volume": 13.62, "a": 6.018}, "vCPU_hours": 0.041, "longest_run": "Our DFT code, PBE+D3 relaxation (4 atoms, 16×16×16 k-mesh, 4 steps): 7 s on 4 vCPUs (AMD EPYC)"}, {"method": "rev-vdW-DF2", "program": "VASP 6.6.1", "values": {"volume": 13.83, "a": 6.049}}, {"method": "revPBE+D3", "program": "our DFT code", "values": {"volume": 13.41, "a": 5.987}, "vCPU_hours": 0.042, "longest_run": "Our DFT code, revPBE+D3 relaxation (4 atoms, 16×16×16 k-mesh, 4 steps): 7 s on 4 vCPUs (AMD EPYC)"}, {"method": "rVV10", "program": "VASP 6.6.1", "values": {"volume": 14.35, "a": 6.124}}, {"method": "vdW-DF-cx", "program": "VASP 6.6.1", "values": {"volume": 13.64, "a": 6.021}}, {"method": "vdW-DF2", "program": "VASP 6.6.1", "values": {"volume": 15.06, "a": 6.223}}, {"method": "vdW-DF3-opt2", "program": "VASP 6.6.1", "values": {"volume": 13.8, "a": 6.043}}], "meta-GGAs": [{"method": "LAK", "program": "VASP 6.6.1", "values": {"volume": 14.23, "a": 6.107}}, {"method": "MS2", "program": "VASP 6.6.1", "values": {"volume": 13.66, "a": 6.023}}, {"method": "OFR2", "program": "VASP 6.6.1", "values": {"volume": 13.64, "a": 6.02}}, {"method": "revTPSS", "program": "VASP 6.6.1", "values": {"volume": 13.63, "a": 6.019}}, {"method": "r²SCAN", "program": "our DFT code", "values": {"volume": 13.77, "a": 6.039}, "vCPU_hours": 0.069, "longest_run": "Our DFT code, r²SCAN relaxation (4 atoms, 16×16×16 k-mesh, 4 steps): 14 s on 4 vCPUs (Intel Xeon 6975P-C)"}, {"method": "r²SCAN", "program": "VASP 6.6.1", "values": {"volume": 13.77, "a": 6.039}}, {"method": "r²SCAN", "program": "ABINIT 10.8.3", "values": {"volume": 13.84, "a": 6.05}}, {"method": "r²SCAN+D3", "program": "our DFT code", "values": {"volume": 13.58, "a": 6.012}, "vCPU_hours": 0.054, "longest_run": "Our DFT code, r²SCAN+D3 relaxation (4 atoms, 16×16×16 k-mesh, 4 steps): 10 s on 4 vCPUs (AMD EPYC)"}, {"method": "r²SCAN+D4", "program": "our DFT code", "values": {"volume": 13.68, "a": 6.027}, "vCPU_hours": 0.044, "longest_run": "Our DFT code, r²SCAN+D4 relaxation (4 atoms, 16×16×16 k-mesh, 4 steps): 10 s on 4 vCPUs (AMD EPYC)"}, {"method": "r²SCAN+rVV10", "program": "our DFT code", "values": {"volume": 13.66, "a": 6.024}, "vCPU_hours": 0.1, "longest_run": "Our DFT code, r²SCAN+rVV10 relaxation (4 atoms, 16×16×16 k-mesh, 4 steps): 15 s on 16 vCPUs (Intel Xeon)"}, {"method": "r²SCAN-L", "program": "VASP 6.6.1", "values": {"volume": 13.95, "a": 6.065}}, {"method": "SCAN", "program": "VASP 6.6.1", "values": {"volume": 13.61, "a": 6.017}}], "hybrid functionals": [{"method": "B3LYP", "program": "our DFT code", "values": {"volume": 14.12, "a": 6.091}, "vCPU_hours": 1.1, "longest_run": "Our DFT code, B3LYP single point (4 atoms, 432 k-points, spin-polarised): 1.8 min on 16 vCPUs (AMD EPYC)"}, {"method": "HSE06", "program": "our DFT code", "values": {"volume": 13.59, "a": 6.013}, "vCPU_hours": 0.59, "longest_run": "Our DFT code, HSE06 single point (4 atoms, 432 k-points, spin-polarised): 27 s on 16 vCPUs (AMD EPYC)"}, {"method": "HSE06", "program": "VASP 6.6.1", "values": {"volume": 13.57, "a": 6.01}}, {"method": "HSE06+D3", "program": "our DFT code", "values": {"volume": 13.09, "a": 5.939}, "vCPU_hours": 0.96, "longest_run": "Our DFT code, HSE06+D3 relaxation (4 atoms, 432 k-points, 4 steps): 52 s on 16 vCPUs (AMD EPYC)"}, {"method": "HSEsol", "program": "our DFT code", "values": {"volume": 13.32, "a": 5.973}, "vCPU_hours": 1.1, "longest_run": "Our DFT code, HSEsol relaxation (4 atoms, 432 k-points, 5 steps): 1.8 min on 16 vCPUs (AMD EPYC)"}, {"method": "PBE0", "program": "our DFT code", "values": {"volume": 13.59, "a": 6.014}, "vCPU_hours": 1.1, "longest_run": "Our DFT code, PBE0 relaxation (4 atoms, 432 k-points, 5 steps): 2.1 min on 16 vCPUs (Intel Xeon)"}, {"method": "r²SCAN0", "program": "our DFT code", "values": {"volume": 13.45, "a": 5.992}, "vCPU_hours": 0.62, "longest_run": "Our DFT code, r²SCAN0 relaxation (4 atoms, 432 k-points, 4 steps): 30 s on 16 vCPUs (Intel Xeon)"}, {"method": "r²SCANh", "program": "our DFT code", "values": {"volume": 13.63, "a": 6.019}, "vCPU_hours": 0.7, "longest_run": "Our DFT code, r²SCANh relaxation (4 atoms, 432 k-points, 4 steps): 35 s on 16 vCPUs (Intel Xeon)"}]}}